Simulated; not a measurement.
{"formula": "ZnSnAsP", "space_group": "I2_12_12_1", "property": "refractive index and optical absorption", "method": {"name": "r²SCAN by independent particles, moved to HSE06's gap, without excitons, local fields, phonons or spin–orbit coupling", "program": "dft", "known_error": "In our tests on 54 crystals with direct gaps over 1.2 eV, it missed the refractive index measured below the gap by 3% on average, while Abbe numbers were about a quarter too high, and absorption near the edge was often only half the measured."}, "notes": ["The onsets share the error of HSE06's gap. In our tests on 150 semiconductors to which it gave 1 to 4 eV, HSE06 missed the measured gap by 0.3 eV on average, and was up to about 1 eV too narrow in ionic ones."], "caution": "Some of these results are doubtful; see the notes after them.", "values": {"refractive_index_at_long_wavelengths": 3.32, "electronic_permittivity": 11.0, "refractive_index_at_589_nm": 3.98, "refractive_index_at_589_nm_by_polarisation": {"along a": 4.01, "along b": 3.99, "along c": 3.94}, "birefringence_at_long_wavelengths": 0.032, "birefringence_at_589_nm": 0.066, "abbe_number": null, "onset_of_direct_absorption_at_1_per_μm_eV": 1.22, "onset_above_band_gap_eV": 0.07, "onset_of_direct_absorption_at_10_per_μm_eV": 2.24, "direct_absorption_at_589_nm_per_μm": 7.5, "efficiency_of_an_ideal_solar_cell_0.5_μm_thick_by_direct_absorption_percent": 30.2}, "structure": {"cell": {"a": 5.738, "b": 5.765, "c": 11.557}, "sites": [["Zn", "4c", 0, 0.25, 0.1164], ["Sn", "4c", 0, 0.25, 0.6237], ["As", "4a", 0.7791, 0, 0.25], ["P", "4b", 0.25, 0.0168, 0]], "relaxed_in": "r²SCAN", "starting_structure": "a calculated one, made by putting other elements into a structure from the Materials Project or the Crystallography Open Database and relaxing it with the learned potential PET-OMat"}, "ground_state": {"method": "r²SCAN", "program": "dft", "energy_above_hull_meV_per_atom": 5, "magnetic_order": "none"}, "notes_on_the_results": {"notes": ["Every transition is moved up by 0.39 eV, which makes the least direct gap 1.14 eV, as in HSE06. That is also its band gap.", "The transition across r²SCAN's least direct gap, at Γ, is allowed: its Kane energy 2|p|²/m is 4.4 eV, as a mean over polarisations (0.00 along a, 13 along b and 0.00 along c). Another strong transition lies only 0.04 eV higher, and isn't counted.", "The polarisations' onsets lie close together: their spread, from where one reaches 1 per μm to where all do, is 0.06 eV.", "Up to 8 eV, the mean ε₂, smoothed, has peaks of 12 at 2.7 eV and 18 at 4.9 eV.", "Light of 589 nm lies above the direct gap, so the index there is the real part of a complex one, which we haven't tested and which can change fast with the wavelength. The mean index rises by 0.5625 from 656 to 486 nm, for an Abbe number of 5.3, which doesn't count, since the crystal absorbs at or near those wavelengths.", "Sunlight (AM1.5G) offers 42.8 mA/cm² above the band gap of 1.14 eV, of which a film 500 nm thick on a mirror, with no reflection at its front, absorbs 38.7. With only the radiative loss of a perfect absorber with that gap, a film's efficiency would be 30.2%.", "Spin–orbit coupling, which is left out, narrows the least direct gap by 0.07 eV, and may move the onsets by as much.", "The remaining notes are on the crystal's structure and ground state.", "At its size, the gap in r²SCAN is typically 20 to 40% too narrow, by our tests, and can be under half the real one."]}, "run_times": {"this_property": ["HSE06 single point with band energies (8 atoms, 75 k-points, bands at 1 k-point): 57 s on 16 vCPUs (AMD EPYC).", "r²SCAN single point with independent-particle optics, 2 runs (8 atoms, 200 k-points): 13 s (1 k-point for the optics, 13 empty bands) and 3.3 min (36 empty bands) on 4 vCPUs (AMD EPYC).", "Together these used 29 vCPU-minutes."]}}